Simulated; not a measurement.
{"material": "amorphous Ti₈₅Pb₈Nb₇ oxide", "nominal_atomic_percent": {"Nb": 2.37, "O": 66.16, "Pb": 2.71, "Ti": 28.76}, "how_its_cells_were_made": "The learned potential PET-MAD-S 1.6 cooled 6 melts of about 100 atoms (starting temperature 3000 to 3400 K) at 65 to 74 K/ps, with its pressure corrected to DFT's, to 45% of their starting temperature, and then to 300 K in a few ps. VASP, in r²SCAN+rVV10 without spin, then relaxed each glass's atoms and volume at 0 K. Springs kept the hot anions from pairing. So fast a quench leaves more disorder than a real glass has, and the composition may really crystallise or unmix.", "cell": "Number 2 of 6. One cell's values scatter about the glass's.", "atoms_in_the_cell": {"Nb": 2, "O": 66, "Pb": 3, "Ti": 29}, "structure": {"method": "A learned potential's quench, last relaxed in r²SCAN+rVV10 by our DFT code.", "cubic_cell_side_angstrom": 10.58, "positions_angstrom": {"Nb": [[4.3, 8.74, 4.17], [8.56, 6.3, 1.41]], "O": [[3.61, 2.78, 5.88], [1.3, 4.38, 6.86], [10.2, 7.11, 0.85], [2.85, 9.98, 3.98], [5.47, 9.59, 2.8], [7.96, 6.42, 6.66], [7.83, 6.76, 10.16], [1.62, 10.06, 9.61], [0.89, 1.44, 3.59], [3.72, 1.87, 3.07], [6.61, 10.08, 9.66], [9.37, 4.52, 0.38], [5.57, 0.27, 6.12], [9.3, 10.2, 10.14], [9.28, 5.48, 3.06], [3.88, 8.53, 8.66], [10.4, 6.25, 8.32], [7.88, 2.02, 0.06], [8.72, 8.01, 4.72], [0.14, 10.09, 4.97], [1.79, 2.01, 8.62], [6.88, 5.27, 1.39], [4.54, 4.47, 3.85], [5.01, 5.29, 6.5], [9.13, 1.76, 5.67], [6.41, 3.09, 6.79], [6.51, 2.3, 4.54], [1.03, 8.37, 6.6], [3.83, 7.24, 3.3], [4.01, 10.09, 0.46], [2.07, 8.9, 1.5], [10.41, 1.97, 0.2], [1.96, 3.83, 4.08], [5.48, 6.07, 8.85], [3.96, 8.37, 6.03], [3.8, 3.73, 8.13], [7.82, 7.75, 2.28], [4.64, 0.98, 8.49], [6.26, 8.41, 4.77], [7.49, 10.24, 1.6], [10.26, 0.08, 7.75], [0.0, 6.4, 5.48], [1.87, 5.61, 2.14], [7.56, 1.28, 8.12], [2.82, 6.21, 7.76], [1.88, 0.65, 1.46], [1.29, 1.71, 6.1], [5.4, 7.91, 0.6], [9.5, 4.17, 5.59], [2.93, 2.41, 0.23], [0.79, 8.08, 3.31], [7.93, 0.08, 4.19], [2.91, 0.03, 6.97], [4.29, 5.23, 0.57], [2.65, 6.0, 5.29], [5.54, 1.26, 0.78], [7.82, 4.6, 8.67], [8.94, 2.07, 2.64], [5.95, 8.36, 7.38], [5.83, 3.23, 9.55], [10.03, 10.3, 2.39], [2.16, 7.15, 10.4], [8.54, 8.33, 8.11], [9.92, 3.01, 8.26], [7.95, 10.05, 6.55], [7.09, 5.04, 4.53]], "Pb": [[6.7, 2.94, 2.17], [0.17, 3.62, 2.2], [2.5, 4.69, 9.97]], "Ti": [[8.56, 10.18, 8.45], [1.05, 6.48, 7.02], [5.84, 3.95, 5.11], [8.59, 6.48, 8.5], [4.51, 7.09, 7.58], [9.54, 0.99, 4.03], [3.06, 5.46, 3.6], [10.51, 3.0, 6.61], [7.29, 9.18, 3.34], [2.43, 2.16, 4.37], [8.86, 3.34, 9.72], [6.24, 1.42, 9.54], [1.28, 7.21, 1.48], [8.8, 5.63, 4.92], [5.84, 9.67, 0.73], [3.71, 1.27, 1.36], [5.95, 4.29, 8.13], [7.18, 1.3, 6.04], [2.8, 8.88, 10.22], [4.62, 9.9, 7.32], [3.25, 1.92, 7.62], [1.01, 10.36, 6.66], [3.13, 4.58, 6.44], [9.02, 0.58, 1.03], [1.4, 1.23, 10.26], [7.48, 8.29, 6.32], [1.3, 10.04, 2.82], [5.72, 6.16, 0.22], [10.54, 8.18, 4.89]]}}, "density": {"method": "The volume that VASP's r²SCAN+rVV10 gave after the learned potential's quench.", "known_error": "It was 4% from the measured density (root mean square) in 45 oxide glasses and dense films.", "g_per_cm3": 4.56}, "thermal_conductivity": {"method": "Calculated by the harmonic theory of Allen and Feldman, in r²SCAN+rVV10 without spin, by our plane-wave PAW DFT code. That relaxed the cell's atoms again at its volume, to 0.003 eV/Å, and found its force constants by perturbation theory, at 500 eV and Γ. They were interpolated to 4×4×4 wavevectors, with the long-ranged forces of the Born charges. A mode's diffusivity sums its couplings to the others by the heat flux, and we gave that sum's delta function a Gaussian's standard deviation of 1.2 meV, which is four spacings of the lower half of the modes. The modes have Bose–Einstein statistics, and the structure is frozen at every temperature. Anharmonicity, the long free paths of sound waves, any electrons' heat and a film's interfaces are left out.", "known_error": "It usually reads low, and it failed its check on films. For about 55 bulk oxide glasses at room temperature, it gave a median 0.8 of the measured value, and 0.65 to 1.1 for eight in ten. About a quarter of those were measured as diffusivities, which we multiplied by our own heat capacities. For 19 oxide and nitride films the median was 0.8 too, but that range was 0.5 to 1.6, and it predicted the changes between one laboratory's films no better than assuming none. In–Zn and In–Ga–Zn oxides read 0.45 to 0.75, and no oxide of Hf or Zr could be checked. Other temperatures are nearly unchecked, and the cold values can be much lower still, as Si₃N₄'s was at 100 K.", "cautions": ["Some of these results are doubtful; see the notes after them."], "at_300_k_w_per_m_k": 1.08, "along_x_y_and_z_at_300_k_w_per_m_k": [1.08, 1.1, 1.05], "by_temperature_w_per_m_k": {"100 K": 0.476, "150 K": 0.705, "200 K": 0.872, "250 K": 0.991, "300 K": 1.08, "400 K": 1.19, "500 K": 1.25, "600 K": 1.28}, "notes_on_the_results": {"cautions": ["In this cell, some interpolated modes away from Γ are imaginary, and are left out."]}}, "dielectric_response": {"method": "Perturbation theory in r²SCAN+rVV10 by our DFT code, on a shifted 2×2×2 mesh, with the ions' part from the harmonic modes at Γ. One soft mode can dominate that part in a cell.", "known_error": "These weren't themselves checked against measurements. In 356 oxide cells both constants were a median 2% above those of a method in VASP, whose static constant erred by about 25% against measured oxides. That one was 1.6 to 1.8 times too high for five of nine films with much La or Zr, and only 0.4 to 0.6 of the four highest measured constants, those of Nb₂O₅, SrTa₂O₆, LaLuO₃ and a bismuth borate.", "electronic_dielectric_constant": 5.67, "static_dielectric_constant": 45.3, "mean_born_charges_e": {"Nb": 6.83, "O": -2.73, "Pb": 3.56, "Ti": 5.38}}, "run_times": ["r²SCAN+rVV10 relaxation, perturbation theory with a field and Allen–Feldman sums in our DFT code (100 atoms): 636 s on 16 vCPUs (AMD EPYC)."]}